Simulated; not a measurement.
{"formula": "ZrTi3Mo2", "space_group": "P4/mmm", "property": "optical response and colour of a metal", "method": {"name": "r²SCAN", "program": "dft", "known_error": "In our tests on 21 metals, its reflectance near 633 nm missed the measured one by 4 percentage points in the median, but by 19 to 28 in copper, TiN and AuAl₂, and in an earlier test by 38 in VN."}, "notes": ["The spectrum is that of independent particles, without local fields or spin–orbit coupling. The free electrons' damping isn't calculated, but taken as 0.1 eV. The transitions between bands are smeared by 0.1 eV, and their lifetimes, which would smooth peaks and dips, are left out.", "A reflectance is a flat surface's at normal incidence, and the colour is that of its mirror reflection in daylight. They and ε are means over polarisations. The film is free-standing and has that mean ε, and the sunlight is AM1.5G. The sphere is far smaller than the wavelength, and a value for a range is a mean over photon energy.", "The lowest plasmon is taken as the first energy at which ε₁ rises through zero with an ε₂ under 2, or under 5 if that zero is sharp. The strongest peak of energy loss can lie far higher. Over 8 eV ε₁ often grazes zero, so the plasmon can be many eV wide, and another zero could have counted. Its energy hasn't been tested against measurement."], "structure": {"cell": {"a": 3.227, "c": 9.956}, "sites": [["Zr", "1a", 0, 0, 0], ["Ti", "1d", 0.5, 0.5, 0.5], ["Ti", "2h", 0.5, 0.5, 0.2038], ["Mo", "2g", 0, 0, 0.339]], "relaxed_in": "r²SCAN", "starting_structure": "a calculated one from the Alexandria database"}, "values": {"unscreened_plasma_energy_of_free_electrons_eV": 4.62, "least_unscreened_plasma_energy_over_polarisations_eV": 3.25, "polarisation_of_plasmon_and_onset": "across c", "lowest_plasmon_eV": 10.24, "interband_onset_eV": null, "reflectance_percent": {"450 nm": 54, "550 nm": 57, "633 nm": 58, "650 nm": 59}, "permittivity_at_633_nm": {"ε1": -1.9, "ε2": 23}, "interband_ε2": {"0.5 eV": 92, "0.75 eV": 76, "1 eV": 53, "1.25 eV": 29, "1.5 eV": 28, "2 eV": 23, "3 eV": 17, "5 eV": 11}, "plasmonic_quality_−ε1/ε2_at_633_nm": 0.08, "colour_CIELAB": {"L*": 80, "a*": 1, "b*": 3, "C*": 3}, "sunlight_absorbed_by_an_opaque_piece_percent": 36, "daylight_through_a_10_nm_film_percent": 20, "width_of_hyperbolic_range_eV": 0.0, "absorption_of_a_small_sphere_in_water_um2_per_um3": {"400 to 700 nm": 13, "700 to 1350 nm": 4.2}, "mean_interband_ε2_from_800_to_2500_nm": 53}, "ground_state": {"method": "r²SCAN", "program": "dft", "energy_above_hull_meV_per_atom": 83, "magnetic_order": "none"}, "notes_on_the_results": {"notes": ["The free electrons' plasma energy is 4.62 eV (5.2 across c and 3.3 along c). The plasmon is given for light polarised across c, where the crystal conducts best. That polarisation's ε₁ first rises through zero at 1.63 eV, but with an ε₂ of 26 that is too damped to count as a plasmon. The lowest zero that is sharp, or has little loss, is the plasmon at 10.24 eV.", "Up to 8 eV, the mean ε₂ of the transitions between bands has a local peak of 21 at 3.7 eV. For light polarised across c, the ε₂ of the transitions between bands is already over 1 at 0.3 eV, the lowest energy that is looked at, so no onset is given. A clear window, in which it stays under 1 just above the plasmon, is looked for only where the plasmon lies under 5 eV.", "At 633 nm, by axis, ε is 0.42 + 26i across c and −6.5 + 18i along c. Depending on the polarisation, it reflects 57% across c and 60% along c, a contrast of 3 points.", "The absorption of a small sphere of it in water has no strong, clear peak between 0.5 and 5 eV, but rises to 39 μm² per μm³ by 5 eV. The sphere's plasmon needs ε₁ near −3.5 and a small ε₂.", "From 0.52 eV to 0.66 eV, ε₁ is negative for one polarisation and positive for another, and that is the widest of several such stretches. But to count as hyperbolic it has to be larger in size than ε₂ in both, and no such range is 0.05 eV wide. Within that stretch it comes nearest at 0.60 eV, where ε is −68 + 87i across c and 10 + 112i along c."]}, "run_times": {"this_property": ["r²SCAN single point with independent-particle optics (6 atoms, 588 k-points, 147-point k-mesh for the optics, 102 bands, k·p interpolation between the k-points): 34 s on 4 vCPUs (Intel Xeon)."]}}